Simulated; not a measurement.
{"formula": "SrZnNpO5", "space_group": "C2/c", "property": "relaxed structure and formation energy", "method": {"name": "r²SCAN+U (U = 1 eV on Np)", "program": "dft", "known_error": "On 18 oxides and halides of Np and Pu in our tests, each left out of the fit of its elements' energies, it missed measured formation enthalpies by 0.04 eV per atom on average, but, partly against estimated enthalpies, it put some halides 0.05 to 0.27 too low."}, "notes": ["A learned potential took the relaxation's first steps, and DFT finished it. No distortion of lower symmetry was looked for, except any that an order of spins or orbitals brings, so the crystal may be unstable against one.", "The values with spin–orbit coupling rest on a further run, with no atom moved and the spins started along c. All the others leave it out.", "The hull is built from a list of measured and predicted phases of these elements, in the same method. Most of those were relaxed by a learned potential and then loosely by DFT, which in a few left the potential's cell as it was.", "The energies of the metals with a U, and of O₂, F₂ and Cl₂, each have a shift that is fitted to measured formation enthalpies.", "A label such as O1 counts that element's sites, in the structure's order.", "The formation energy is relative to fcc Sr (ferromagnetic in r²SCAN, unlike the real metal; the moments lower that metal by about 8 meV per Sr atom), hcp Zn, Np's fitted energy and O₂'s fitted energy.", "Our list of phases has no other structure of this formula, so none was compared.", "The moments on neptunium are the spins alone, without the orbital moment, which opposes the spin and is usually as large or larger. The real moments on neptunium, and their order, may be quite different, or they may vanish.", "Neptunium has no stable isotope, so this crystal is radioactive.", "Its gap is called direct or indirect in the zone of the magnetic cell, which is twice as large as the crystal's primitive cell and folds its bands.", "The formation energy isn't corrected for spin–orbit coupling.", "In our tests on NpO₂ and PuO₂, the gap in r²SCAN+U was 0.9 to 1.4 eV too narrow (against the measured gaps in McCleskey et al., J. Appl. Phys. 113, 013515, 2013).", "With spin–orbit coupling a gap in r²SCAN+U is usually too narrow, so it needn't be nearer the real one than the gap without.", "r²SCAN+U can choose the wrong magnetic order, or give one to a crystal that really has none."], "caution": "Some of these results are doubtful; see the notes after them.", "values": {"formation_energy_eV_per_atom": -2.784, "energy_above_hull_meV_per_atom": 56, "band_gap_eV": 2.42, "gap_is_direct": true, "least_direct_gap_eV": 2.42, "density_g_per_cm3": 6.39, "volume_Å3_per_atom": 15.26, "magnetic_order": "antiferromagnetic", "kind_of_order_is_decided_in_this_method": true, "net_moment_μB_per_formula_unit": 0.0, "band_gap_with_spin_orbit_eV": 1.98, "dimensions_of_bonding": 3, "is_polar": false, "nearest_neighbours_Å": {"Zn–O": 1.94, "Np–O": 2.0, "Sr–O": 2.46}, "neighbours": {"Sr": "7 O at 2.46 to 2.82 Å", "Zn": "4 O (2 at 1.94 and 2 at 1.97 Å) [ZnO₄ tetrahedron, angles 94 to 116°]", "Np": "6 O (2 at 2.00, 2 at 2.08 and 2 at 2.11 Å) [NpO₆ octahedron, angles 85 to 95°]", "O1": "2 Np at 2.11 Å (141° apart) and 1 Sr at 2.46 Å", "O2": "1 Zn at 1.94 Å, 1 Np at 2.08 Å and 2 Sr at 2.60 and 2.82 Å", "O3": "1 Zn at 1.97 Å, 1 Np at 2.00 Å and 1 Sr at 2.57 Å"}, "shortest_distances_of_other_pairs_Å": {"Sr–Zn": 3.46, "Zn–Np": 3.56, "Sr–Np": 3.63, "Np–Np": 3.98}, "lowest_mixture_of_other_formulas": [{"formula": "SrNpO4", "space_group": "Pbcm", "share_of_atoms": 0.75, "formation_energy_eV_per_atom": -3.217, "structure_is_by_analogy": true}, {"formula": "ZnO", "space_group": "P6_3mc", "share_of_atoms": 0.25, "formation_energy_eV_per_atom": -1.71, "structure_is_from": "the Materials Project"}], "energy_above_that_mixture_meV_per_atom": 56}, "structure": {"cell": {"a": 7.095, "b": 9.568, "c": 7.953, "beta": 115.22}, "sites": [["Sr", "4e", 0, 0.3298, 0.25], ["Zn", "4e", 0, 0.6912, 0.25], ["Np", "4a", 0, 0, 0], ["O", "4e", 0, 0.0728, 0.25], ["O", "8f", 0.0982, 0.2014, 0.5969], ["O", "8f", 0.1998, 0.4486, 0.9094]], "relaxed_in": "r²SCAN+U (U = 1 eV on Np)", "before_relaxation": {"source": "a calculated one from the Alexandria database", "space_group": "C2/c", "cell": {"a": 7.236, "b": 9.659, "c": 8.042, "beta": 115.94}, "sites": [["Sr", "4e", 0, 0.3276, 0.25], ["Zn", "4e", 0, 0.6917, 0.25], ["Np", "4a", 0, 0, 0], ["O", "4e", 0, 0.0701, 0.25], ["O", "8f", 0.0955, 0.202, 0.5941], ["O", "8f", 0.2016, 0.4506, 0.9047]]}}, "notes_on_the_results": {"notes": ["Through its 7 O, Sr shares edges with 2 Sr, 1 Zn and 4 Np, and corners with 4 Zn. Through its 4 O, Zn shares an edge with 1 Sr, and corners with 4 Sr and 4 Np. Through its 6 O, Np shares edges with 4 Sr, and corners with 4 Zn and 2 Np (Np–O–Np 141°).", "Occupations of the f shells' natural orbitals, out of 1 for each spin, with U = 1 eV on Np: Np, majority 1.00, 0.43, 0.36, 0.30, 0.15, 0.14, 0.11 and minority 0.32, 0.26, 0.22, 0.14, 0.13, 0.11, 0.00. These 5f orbitals are found without spin–orbit coupling, which would mix them, so the real states are combinations of them.", "The electrons with a U may settle in several states, and this is the lowest that a search found in this cell.", "Its band edges weren't searched for again with spin–orbit coupling, so its gap with that may be too wide."]}, "run_times": {"relaxation_and_ground_state": ["The learned potential PET-OMat, first guess at the structure, which DFT may not use (16 atoms): 6 s on 4 vCPUs (AMD EPYC).", "r²SCAN+U single point, 11 runs: from 12 s (16 atoms, 30 k-points, light settings) to 54 s (16 atoms, 45 k-points, spin-polarised) on 4 vCPUs (Intel Xeon), summing to 6.7 min.", "r²SCAN+U single point, 8 runs (spin-polarised): from 14 s (32 atoms, 16 k-points, light settings) to 52 s (16 atoms, 160 k-points) on 16 vCPUs, summing to 3.6 min.", "r²SCAN+U search for the lowest filling of the orbitals, 2 runs (spin-polarised, light settings): 32 s (32 atoms, 6 k-points) and 3.0 min (16 atoms, 12 k-points) on 4 vCPUs (Intel Xeon).", "r²SCAN+U relaxation (16 atoms, 45 k-points, spin-polarised, 7 steps): 92 s on 16 vCPUs (Intel Xeon).", "r²SCAN+U single point with band energies, 3 runs (32 atoms, spin-polarised): from 18 s (16 k-points, bands at 13 k-points) to 96 s (80 k-points, bands at 70 k-points) on 16 vCPUs, summing to 2.2 min.", "r²SCAN+U+SOC single point with band energies (32 atoms, 16 k-points, bands at 13 k-points): 2.4 min on 16 vCPUs (AMD EPYC).", "Together these used 3.3 vCPU-hours."]}}